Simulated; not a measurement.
{"subject": "Diffusion of one N adatom on bare wurtzite ZnO(10-10)", "series": ["Adatoms on bare wurtzite ZnO(10-10), in which the adatom changes", "N adatoms on bare faces of compounds and semiconductors, in which the substrate changes"], "substrate": "The cell has Zn₆₄O₆₄ and one adatom, in 12.90 × 10.39 Å at 90°, and is 24.8 Å high. The slab was cut from the bulk crystal, with 4 bilayers, of which the lowest 2 are held. Its back is bare. Its lattice constants are r²SCAN+rVV10's. The clean slab was relaxed in each semilocal method, also from one random shake, which found nothing lower by over 0.02 eV.", "method": {"r²SCAN+rVV10": "Plane-wave PAW in the DFT code, with a cutoff of 570 eV (the middle of a smooth one), 2 × 2 k-points shifted off Γ, Gaussian smearing of 0.01 eV extrapolated to zero, and a dipole correction. Spin is collinear, with a free moment. Each site and saddle is converged to 0.03 eV/Å on DFT's own forces, and each saddle's DFT curvature along its path is negative or nearly zero, unless a doubt says otherwise. Forces had an SCF tolerance of 1e-6 eV an atom, which is looser than the default. Each energy had the default, and the program's search for lower electronic states.", "rev-vdW-DF2": "Converged in the same way in the same cell, with a cutoff of 510 eV. Its points began at r²SCAN+rVV10's, and it had no search of its own for other sites or paths.", "PBEsol": "Converged in the same way in the same cell, with a cutoff of 510 eV. Its points began at r²SCAN+rVV10's, and it had no search of its own for other sites or paths.", "HSE06+D3(BJ)": "Single points on r²SCAN+rVV10's structures, at 510 eV, with the search for lower electronic states. D3 has its published weights, under which its coefficients can jump along a path, so the barriers are HSE06's without it. Only each route's highest saddle was repeated.", "search": "The learned potential PET-MAD-S v1.6.0 and then PET-OMat-S v1.0.0, corrected to this case's 285 r²SCAN+rVV10 points, proposed the structures. From 18 unlike places it found 13 sites and traced 29 paths between sites. Exchange with the surface's atoms isn't covered. Every energy here is DFT's, but which sites a saddle joins, and the stability of each point in other directions, rest on that corrected potential. Its last rounds also let routes stop at minima beneath the surface that lie above the lowest site, and those then count among its sites.", "left_out": "The energies have no zero-point or thermal part, and no spin–orbit coupling. The cell is neutral, and the surface has no defects but those named."}, "known_errors": ["Against 87 measured barriers on flat faces, mostly of metals, r²SCAN+rVV10's median error is 26% (0.08 eV), more often too high than too low, which misses our mark of 20%. Between cases that share an adatom or a substrate and differ by over 0.1 eV, it has the right order in 169 of 186 pairs, with a mean error of 47% of the mean difference. The measurements have errors too, and those of different laboratories sometimes differ severalfold. Only 9 of them aren't on metals (Ge(001), Si(001), TiO2(110), graphene), and there the median error is 31% (0.09 eV), or 26% in PBEsol.", "Against 26 measured adsorption energies of metal atoms, nearly all on metals, r²SCAN+rVV10's median error is 26% (0.53 eV; always guessing the measured median gives 15%), and it binds too strongly in 21. That misses our mark of 10%.", "A harder search from other starts, begun on another potential, was made for 19 random cases of this sort (4 slower ones, on the less symmetric faces above all, had not ended, and may do worse). It changed 1 of 18 barriers by over 0.03 eV (+0.12 eV), and 3 more had a value in only one of the searches. Rearranged structures are only met by chance, and it met one over 0.1 eV below the usual search's lowest in 4 of those cases. In one its lowest site was 0.1 eV (3%) lower.", "Thicker or wider slabs of this sort weren't tried with an adatom."], "meanings": "An adsorption energy is from the clean slab and the free atom, and is negative where the atom binds. A barrier for hopping is the highest saddle on the lowest route that was found from the adatom's lowest site to a copy of it, less that site's energy. A structure counts as rearranged, and not as a site, if an atom of the slab has left its place, or if the adatom lies over 2 Å below where it would touch the slab from above (by covalent radii).", "doubts": ["Some of these results are doubtful; see the notes after them."], "energies_eV": {"adsorption energy": {"r²SCAN+rVV10": -1.3, "rev-vdW-DF2": -1.816, "PBEsol": -2.093, "HSE06+D3(BJ)": -1.267}, "adsorption energy in the rearranged structure": {"r²SCAN+rVV10": -1.811}}, "not_found": ["The barrier for hopping in the easiest direction isn't given in r²SCAN+rVV10, rev-vdW-DF2, PBEsol and HSE06, as r²SCAN+rVV10's lowest route runs below the site from which it starts, by 0.13 eV on the corrected potential, so the atom may be trapped on the way. That route's top lies 1.02, 1.46, 1.70 and 1.29 eV above the site.", "r²SCAN+rVV10 has no barrier for hopping in any other direction, as it didn't converge on a saddle at the top of the path."], "agreement_between_methods": ["The adsorption energy spans 0.826 eV among these 4 methods, or 51% of their mean size.", "They agree on the sign of each energy that more than one of them gives."], "sites_and_saddles_in_r²SCAN+rVV10": {"lowest site": {"nearest_neighbours_A": "1 O at 1.36, 2 Zn at 2.02, 1 Zn at 2.21", "height_over_the_clean_slab's_outermost_atom_A": 0.16, "most_displaced_atom_of_the_slab": "O, by 1.12 Å, with its neighbours 1 N at 1.36, 1 Zn at 1.93 Å", "adatom's_Bader_charge_e": -0.61, "adatom's_Hirshfeld_moment_muB": 0.41, "cell's_moment_muB": 1.0, "highest_filled_and_lowest_empty_level_at_the_sampled_k_points_from_the_vacuum_eV": {"r²SCAN+rVV10": [-5.26, -4.25], "HSE06+D3(BJ)": [-5.84, -3.75]}, "atoms_around_the_adatom_A": "N 0.00 0.00 0.00; O 0.00 -0.99 0.93; Zn -1.69 -0.09 -1.10; Zn 1.69 -0.09 -1.10; Zn 0.00 2.21 -0.18; Zn 0.00 -2.57 -0.17; O -1.70 1.85 -1.19; O 1.70 1.85 -1.19; O -3.19 -0.82 -0.21; O 3.19 -0.82 -0.21; O -1.60 -0.81 -2.94; O 1.60 -0.81 -2.94; O -1.50 -3.38 -1.03; O 1.51 -3.38 -1.03; Zn 0.00 -0.14 -3.85; O 0.00 4.12 -0.16; Zn -3.20 -2.65 -0.50; Zn 3.20 -2.65 -0.50"}, "saddle of the hop in the easiest direction, whose barrier isn't given": {"energy_over_the_lowest_site_eV": 1.016, "nearest_neighbours_A": "1 Zn at 2.23, 1 Zn at 2.39", "height_over_the_clean_slab's_outermost_atom_A": 1.48, "most_displaced_atom_of_the_slab": "Zn, by 0.15 Å", "adatom's_Bader_charge_e": -0.18, "adatom's_Hirshfeld_moment_muB": 2.47, "cell's_moment_muB": 3.0, "highest_filled_and_lowest_empty_level_at_the_sampled_k_points_from_the_vacuum_eV": {"r²SCAN+rVV10": [-6.06, -5.15], "HSE06+D3(BJ)": [-6.77, -4.75]}, "adatom's_rough_share_of_the_motion_along_the_path": 0.81, "atoms_around_the_adatom_A": "N 0.00 0.00 0.00; Zn 1.46 0.03 -1.69; Zn -1.66 0.03 -1.72; O -0.09 -0.77 -2.52; O 1.52 1.88 -1.51; O -1.71 1.87 -1.50; Zn -0.10 2.48 -2.33; Zn -0.09 -2.73 -2.32; O 1.51 -3.32 -1.48; O 3.09 -0.73 -2.40; O -1.70 -3.32 -1.48; O -3.29 -0.73 -2.41"}, "other site 1": {"energy_over_the_lowest_site_eV": 0.102, "nearest_neighbours_A": "1 O at 1.42, 1 Zn at 1.92", "height_over_the_clean_slab's_outermost_atom_A": 1.16, "most_displaced_atom_of_the_slab": "O, by 0.53 Å", "adatom's_Bader_charge_e": -0.3, "adatom's_Hirshfeld_moment_muB": 0.8, "cell's_moment_muB": 1.0, "highest_filled_and_lowest_empty_level_at_the_sampled_k_points_from_the_vacuum_eV": {"r²SCAN+rVV10": [-4.96, -4.46]}, "atoms_around_the_adatom_A": "N 0.00 0.00 0.00; O 0.00 0.96 -1.04; Zn 0.00 -1.58 -1.10; Zn 1.71 1.07 -2.04; Zn -1.71 1.07 -2.04; O 1.54 -2.20 -2.10; O -1.55 -2.20 -2.10; O 3.22 0.37 -1.17; O -3.22 0.37 -1.16; Zn 3.19 -1.45 -1.48; Zn -3.19 -1.45 -1.48; Zn 0.00 3.70 -1.43; O 1.65 3.02 -2.15; O -1.65 3.02 -2.15"}, "other site 2": {"energy_over_the_lowest_site_eV": 0.102, "nearest_neighbours_A": "1 O at 1.38, 1 Zn at 1.94, 1 Zn at 2.04", "height_over_the_clean_slab's_outermost_atom_A": 0.32, "most_displaced_atom_of_the_slab": "O, by 0.73 Å", "adatom's_Bader_charge_e": -0.46, "adatom's_Hirshfeld_moment_muB": 0.67, "cell's_moment_muB": 1.0, "highest_filled_and_lowest_empty_level_at_the_sampled_k_points_from_the_vacuum_eV": {"r²SCAN+rVV10": [-5.23, -4.22]}, "atoms_around_the_adatom_A": "N 0.00 0.00 0.00; O 0.91 -1.02 0.14; Zn -1.51 -0.28 -1.19; Zn 0.34 1.97 -0.38; O -1.43 1.68 -1.39; Zn 2.30 -0.33 -1.21; Zn 0.39 -2.73 -0.57; O 2.08 1.56 -1.34; O -2.94 -1.14 -0.32; O -1.24 -1.02 -3.04; O 1.96 -1.04 -3.05; O 0.37 3.87 -0.36; O 3.73 -1.13 -0.30; Zn -2.92 2.57 -0.67; O -1.13 -3.61 -1.21; Zn 0.36 -0.39 -3.99; Zn -1.25 2.29 -3.22; Zn -2.85 -2.95 -0.66"}, "other site 3": {"energy_over_the_lowest_site_eV": 0.173, "nearest_neighbours_A": "1 O at 1.28, 1 Zn at 2.04", "height_over_the_clean_slab's_outermost_atom_A": 0.97, "most_displaced_atom_of_the_slab": "Zn, by 0.99 Å, with its neighbours 2 O at 1.95, 1 N at 2.04, 1 O at 2.11, 2 Zn at 2.76 Å", "adatom's_Bader_charge_e": -0.07, "adatom's_Hirshfeld_moment_muB": 1.18, "cell's_moment_muB": 1.0, "atoms_around_the_adatom_A": "N 0.00 0.00 0.00; O 0.00 0.97 -0.84; Zn 0.00 -1.80 -0.94; Zn 1.70 1.60 -1.87; Zn -1.70 1.61 -1.87; O -1.66 -1.70 -1.95; O 1.66 -1.70 -1.94; O -3.21 0.97 -0.94; O 3.21 0.97 -0.94; Zn -3.22 -0.85 -1.27; Zn 3.23 -0.85 -1.27; O 0.00 -3.92 -1.04; O -1.60 0.92 -3.70; O 1.60 0.92 -3.70"}, "rearranged structure": {"energy_over_the_lowest_site_eV": -0.511, "nearest_neighbours_A": "1 O at 1.34, 1 Zn at 1.94, 2 Zn at 2.04", "height_over_the_clean_slab's_outermost_atom_A": 0.03, "most_displaced_atom_of_the_slab": "O, by 1.52 Å, with its neighbours 1 N at 1.34, 1 Zn at 2.14 Å", "adatom's_Bader_charge_e": -0.61, "adatom's_Hirshfeld_moment_muB": 0.36, "cell's_moment_muB": 1.0, "highest_filled_and_lowest_empty_level_at_the_sampled_k_points_from_the_vacuum_eV": {"r²SCAN+rVV10": [-5.33, -4.26]}, "atoms_around_the_adatom_A": "N 0.00 0.00 0.00; O 0.00 0.91 0.98; Zn 0.00 -1.94 -0.12; Zn 1.72 0.41 -1.01; Zn -1.72 0.41 -1.01; Zn 0.00 2.80 -0.02; O 1.66 2.34 -1.03; O -1.66 2.34 -1.03; O 3.20 -0.31 -0.07; O -3.20 -0.31 -0.07; O 1.60 -0.32 -2.84; O -1.61 -0.31 -2.84; O -1.50 -2.87 -0.91; O 1.50 -2.87 -0.91; Zn 0.00 0.36 -3.72; Zn 3.19 -2.14 -0.37; Zn -3.19 -2.14 -0.37; Zn 1.59 -2.29 -2.85; Zn -1.59 -2.29 -2.85"}}, "clean_surface": {"band_edges_on_a_Γ_centred_2x2_mesh_from_the_vacuum_eV": {"r²SCAN+rVV10": [-5.91, -4.65], "HSE06+D3(BJ)": [-6.7, -4.17]}, "the_same_at_the_k_points_of_the_adatom's_runs,_which_can_miss_the_edges": {"r²SCAN+rVV10": [-6.07, -4.2], "HSE06+D3(BJ)": [-6.86, -3.74]}}, "free_atom": {"moment_muB": {"r²SCAN+rVV10": 3.0, "rev-vdW-DF2": 3.0, "PBEsol": 3.0, "HSE06+D3(BJ)": 3.0}}, "notes_on_the_results": {"doubts": ["The search in r²SCAN+rVV10 ended with a site or path that DFT hadn't converged and that might change a barrier.", "In r²SCAN+rVV10 the routes are those of an earlier round of the search. The last round's corrected potential lost one of them, or put its site or top at a point that DFT hadn't converged, within 0.1 eV.", "The search met a structure in which the atom has gone beneath the surface, or displaced or reacted with its atoms, and which is 0.51 eV lower in r²SCAN+rVV10. So any barriers are those of a metastable adatom, and the barrier to that structure, which wasn't calculated, may be lower.", "In r²SCAN+rVV10 a path between sites that is lower than the hop leads down into a rearranged structure, on the corrected potential. It wasn't counted as a hop, so the atom may well sink or react before it hops, and no rates are given.", "In r²SCAN+rVV10, rev-vdW-DF2, PBEsol and HSE06+D3(BJ) the spin differs between a site and its saddle. The barrier assumes that it changes freely, and a crossing of the two states elsewhere on the path could lie higher."]}, "run_times": ["r²SCAN+rVV10 relaxation of a clean slab (128 atoms): 177 s on 16 vCPUs (AMD EPYC).", "search for sites and paths on the learned potential PET-MAD-S v1.6.0 (129 atoms): 1,104 s on 16 vCPUs (AMD EPYC).", "r²SCAN+rVV10 single points that steer the search in the DFT code, 30 runs (129 atoms): 13 to 38 s each on one H100.", "search for sites and paths on the learned potential PET-OMat-S v1.0.0, corrected to the DFT points so far, 25 runs (129 atoms): 471 to 3,102 s each on 16 vCPUs (AMD EPYC, Intel Xeon).", "r²SCAN+rVV10 points that settle a minimum, and its search for lower states, in the DFT code, 8 runs (129 atoms): 36 to 107 s each on one H100.", "r²SCAN+rVV10 points that settle a saddle, and its search for lower states, in the DFT code, 37 runs (129 atoms): 37 to 332 s each on one H100.", "r²SCAN+rVV10 single point of a clean slab, with the search for lower states, in the DFT code (128 atoms): 124 s on 16 vCPUs (AMD EPYC).", "r²SCAN+rVV10 states of a free atom in the DFT code (1 atoms): 46 s on 8 vCPUs (AMD EPYC).", "r²SCAN+rVV10 single point of a clean slab, for its band edges, in the DFT code (128 atoms): 7 s on one H200.", "r²SCAN+rVV10 single points for the adatom's vibrations in the DFT code, 2 runs (129 atoms): 30 to 41 s each on one H100.", "rev-vdW-DF2 relaxation of a clean slab, 2 runs (128 atoms): 33 to 136 s each on 16 vCPUs (AMD EPYC).", "rev-vdW-DF2 single point of a clean slab, with the search for lower states, in the DFT code (128 atoms): 88 s on 16 vCPUs (AMD EPYC).", "rev-vdW-DF2 states of a free atom in the DFT code (1 atoms): 34 s on 8 vCPUs (AMD EPYC).", "rev-vdW-DF2 points that settle a saddle, and its search for lower states, in the DFT code (129 atoms): 57 s on one H100.", "rev-vdW-DF2 points that settle a minimum, and its search for lower states, in the DFT code, 3 runs (129 atoms): 30 to 53 s each on one H100.", "PBEsol relaxation of a clean slab, 2 runs (128 atoms): 18 to 107 s each on 16 vCPUs (AMD EPYC).", "PBEsol single point of a clean slab, with the search for lower states, in the DFT code (128 atoms): 101 s on 16 vCPUs (AMD EPYC).", "PBEsol states of a free atom in the DFT code (1 atoms): 15 s on 8 vCPUs (AMD EPYC).", "PBEsol points that settle a saddle, and its search for lower states, in the DFT code (129 atoms): 54 s on one H100.", "PBEsol points that settle a minimum, and its search for lower states, in the DFT code, 3 runs (129 atoms): 27 to 85 s each on one H100.", "HSE06+D3(BJ) single point of a clean slab, with the search for lower states, in the DFT code (128 atoms): 51 s on one H200.", "HSE06+D3(BJ) states of a free atom in the DFT code (1 atoms): 25 s on 8 vCPUs (AMD EPYC).", "HSE06+D3(BJ) single point of a clean slab, for its band edges, in the DFT code (128 atoms): 11 s on one H200.", "HSE06+D3(BJ) single points, with the search for lower states, in the DFT code (129 atoms): 128 s on one H100."]}